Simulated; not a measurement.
{"formula": "Sr4InAl", "space_group": "P-1", "property": "magnetic ground state among collinear orders", "method": {"name": "r²SCAN", "program": "dft", "known_error": "On metals with no moment on V to Ni or in an f shell in our tests, it told rightly whether a magnet has a net moment or is an antiferromagnet in 4 of 7, gave moments to 7 of 18 that have no magnetic order, and made weak magnets' moments several times too large. Its competing phases and elements may have used any of our builds. Put on one zero, their energies agreed within 0.13 meV per atom in nine of ten, but about one magnetic run in fifty ended in another state."}, "notes": ["The moments are spins alone, and a site's is that within a sphere whose radius is about 0.4 of its atom's shortest bond.", "A label such as Sr4 counts that element's sites, in the structure's order."], "caution": "Some of these results are doubtful; see the notes after them.", "structure": {"cell": {"a": 7.097, "b": 8.942, "c": 9.368, "alpha": 113.96, "beta": 101.83, "gamma": 102.89}, "sites": [["Sr", "2i", 0.03, 0.3572, 0.2587], ["Sr", "2i", 0.201, 0.8701, 0.3268], ["Sr", "2i", 0.3938, 0.3988, 0.672], ["Sr", "2i", 0.3985, 0.165, 0.9468], ["In", "2i", 0.4064, 0.7771, 0.6446], ["Al", "2i", 0.1791, 0.4868, 0.9927]], "relaxed_in": "r²SCAN", "starting_structure": "a calculated one from the Alexandria database"}, "values": {"magnetic_order": "antiferromagnetic", "kind_of_order_is_decided_in_this_method": true, "net_moment_μB_per_formula_unit": 0.0, "site_moments_μB": {"Sr4": [0.05, -0.05], "Sr3": [0.03, -0.03], "In": [0.07, -0.07], "Al": [0.07, -0.07]}}, "ground_state": {"method": "r²SCAN", "program": "dft", "energy_above_hull_meV_per_atom": 59}, "notes_on_the_results": {"notes": ["By their coarse meshes of k-points, the list's energies can be several meV off.", "The crystal's relaxation began in space group C2/c with 12 atoms in the primitive cell, and didn't keep that symmetry.", "Spins are parallel out to 2.63 Å, and opposed in all of the In–Sr4 pairs at 3.50 Å and in none of the Al–Sr4 pairs at 3.56 Å. The spins form alternating (001) layers, 2.3 to 2.9 Å apart. DFT often gives a metal weak moments that the real one lacks, so this one's may not be real.", "This is the lowest state found from 15 collinear starts. The list's distances and energies, per magnetic atom, are from rougher runs with fewer k-points, on one structure from earlier in the search, far from the final one. The order that ends lowest has none of Al–Al at 3.54 Å and half of Al–In at 5.20 Å opposed. With the two compared states relaxed and with the full k-points, this state lies 39 meV per magnetic atom below parallel spins. The atoms that count as magnetic here are 1/4 of the Sr, all of the In and all of the Al.", "This order ends lower than any in the list, after a relaxation that strains the crystal by up to 5.0% and shifts atoms by up to 0.45 Å."]}}